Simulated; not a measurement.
{"formula": "CsNpOsO6", "space_group": "Imma", "property": "magnetic ground state among collinear orders", "method": {"name": "r²SCAN", "program": "dft", "known_error": "On compounds of Ce, Yb and the actinides in our tests, it told rightly whether a magnet has a net moment or is an antiferromagnet in 29 of 41, and gave moments to 30 of 43 that have no magnetic order."}, "notes": ["The moments are spins alone, and a site's is that within a sphere whose radius is about 0.4 of its atom's shortest bond. That holds only a third to three quarters of a 4d or 5d ion's spin.", "A label such as O3 counts that element's sites, in the structure's order.", "The values with spin–orbit coupling rest on a further run, with no atom moved and the spins started along c. All the others leave it out. A small change in an actinide's spin doesn't show that the coupling matters little.", "A partly filled 5f shell has several states in r²SCAN, and a calculation can end in one that is up to 0.1 eV per atom above the lowest, with another gap and another ranking of the magnetic orders.", "The moments on neptunium are the spins alone, without the orbital moment, which opposes the spin and is usually as large or larger. The real moments on neptunium, and their order, may be quite different, or they may vanish.", "The fillings of the 5f orbitals in these states weren't compared, so some of the difference between them may not be a coupling of the spins.", "r²SCAN puts the filled 5f levels of neptunium too high and the empty ones too low, so the real gap may be much wider than r²SCAN's, as it was by 1.5 to 2 eV in our tests of three dioxides.", "The ground state's two gaps alone don't show whether spin–orbit coupling has inverted the bands.", "With spin–orbit coupling a gap in r²SCAN is usually too narrow, unless the bands are inverted, so it needn't be nearer the real one than the gap without.", "The magnetic orders were compared without spin–orbit coupling, which is strong on Os, and can change which is lowest."], "caution": "Some of these results are doubtful; see the notes after them.", "structure": {"cell": {"a": 7.284, "b": 7.768, "c": 10.551}, "sites": [["Cs", "4e", 0, 0.25, 0.6105], ["Np", "4a", 0, 0, 0], ["Os", "4c", 0.25, 0.25, 0.25], ["O", "4e", 0, 0.25, 0.2945], ["O", "4e", 0, 0.25, 0.9238], ["O", "16j", 0.2037, 0.0722, 0.1238]], "relaxed_in": "r²SCAN", "starting_structure": "a calculated one from the Alexandria database"}, "values": {"magnetic_order": "antiferromagnetic", "kind_of_order_is_decided_in_this_method": true, "net_moment_μB_per_formula_unit": 0.0, "site_moments_μB": {"Np": [1.04, -1.04], "Os": [0.96, -0.96], "O3": [0.09, -0.09, 0.02, -0.02]}, "with_spin_orbit": {"sizes_of_spin_moments_μB": {"Np": 0.96, "Os": 0.91}, "net_spin_moment_μB_per_formula_unit": 0.07}, "without_it_on_the_same_k_points": {"sizes_of_spin_moments_μB": {"Np": 1.04, "Os": 0.97}, "net_spin_moment_μB_per_formula_unit": 0.0}, "list_of_orders": [{"order": "the ground state's order (spins opposed in all of the Os–Os pairs at 3.64 Å, half of the Np–Os pairs at 3.75 Å, all of the Np–Np pairs at 3.88 Å and all at 6.41 Å)", "energy_meV_per_magnetic_atom": -79}, {"order": "spins opposed in all of the Os–Os pairs at 3.64 Å, half of the Np–Os pairs at 3.75 Å, all of the Np–Np pairs at 3.88 Å and none at 6.41 Å", "energy_meV_per_magnetic_atom": -77}, {"order": "spins opposed in all of the Os–Os pairs at 3.64 Å, half of the Np–Os pairs at 3.75 Å, none of the Np–Np pairs at 3.88 Å and none at 6.41 Å", "energy_meV_per_magnetic_atom": -77}, {"order": "parallel spins (0.4 μB on Os)", "energy_meV_per_magnetic_atom": 0}, {"order": "Np opposed to Os (spins opposed in none of the Os–Os pairs at 3.64 Å, all of the Np–Os pairs at 3.75 Å, none of the Np–Np pairs at 3.88 Å and none at 6.41 Å) (0.4 μB on Os)", "energy_meV_per_magnetic_atom": 17.6}]}, "ground_state": {"method": "r²SCAN", "program": "dft", "energy_above_hull_meV_per_atom": 0}, "notes_on_the_results": {"notes": ["By their coarse meshes of k-points, the list's energies can be several meV off.", "Spins are opposed in all of the Os–Os pairs at 3.64 Å and in half of the Np–Os pairs at 3.75 Å. The spins form alternating (110) layers, 2.7 Å apart. The pairs that O bridges at over 140° are Os–O–Os at 3.64 Å (151°), all opposed.", "This is the lowest state found from 20 collinear starts. The list's distances and energies, per Np or Os atom, are from rougher runs with fewer k-points, on one structure close to the final one. With the two compared states relaxed and with the full k-points, this state lies 70 meV per Np or Os atom below parallel spins. The list leaves out further states, from +6.5 up. In the list, the states at 0 and +17.6 are metals.", "In its magnetic order, a distortion shifts atoms by up to 0.01 Å, which is averaged out in the structure that is given."]}}